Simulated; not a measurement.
{"material": "amorphous Si₆₅H₃₅ at 1.953 g/cm³", "nominal_atomic_percent": {"H": 35.0, "Si": 65.0}, "how_its_cells_were_made": "Learned potentials (NEPs) cooled 6 melts of about 132 atoms (starting temperature 2100 to 2300 K) at 4.5 to 20 K/ps, at the stated density. Of several coolings of each, the amorphous one of lowest energy was annealed by the learned potential PET-MAD. The amorphous ones were 6 from NEP89. VASP, in r²SCAN+rVV10 without spin, then relaxed each glass's atoms at 0 K. Springs hindered gas molecules from forming while it was hot. The density is an input. So fast a quench leaves far more dangling bonds than a real film has, and the composition may really crystallise or unmix.", "caution": "Some of these results are doubtful; see the notes after them.", "cell": "Number 3 of 6. One cell's values scatter about the glass's.", "atoms_in_the_cell": {"H": 46, "Si": 85}, "structure": {"method": "A learned potential's quench, last relaxed in r²SCAN+rVV10 by our DFT code.", "cubic_cell_side_angstrom": 12.743, "positions_angstrom": {"H": [[8.13, 2.6, 5.8], [2.45, 2.34, 1.62], [10.73, 0.44, 1.72], [1.02, 3.51, 7.52], [6.19, 0.03, 5.48], [10.41, 1.61, 6.01], [12.66, 3.07, 10.43], [3.16, 4.39, 5.06], [5.01, 4.32, 0.54], [3.08, 3.97, 12.15], [6.57, 1.59, 8.95], [11.64, 12.72, 3.23], [8.6, 10.16, 3.71], [10.56, 1.82, 10.48], [6.5, 11.73, 9.16], [2.94, 1.71, 10.28], [6.9, 3.38, 11.74], [3.42, 0.75, 0.2], [11.67, 1.68, 12.68], [3.92, 3.25, 3.3], [2.35, 1.54, 7.99], [12.56, 12.06, 10.94], [9.09, 2.2, 7.92], [5.16, 4.88, 11.28], [6.96, 3.32, 3.9], [9.94, 12.06, 10.8], [5.8, 2.81, 2.19], [0.39, 1.2, 4.14], [0.71, 0.69, 9.2], [5.24, 1.25, 12.07], [8.32, 2.3, 9.83], [12.68, 0.77, 6.17], [4.48, 10.82, 8.54], [11.78, 10.89, 12.15], [11.51, 1.97, 8.14], [10.39, 2.48, 2.22], [8.09, 12.11, 7.36], [5.34, 3.07, 5.38], [7.25, 4.6, 1.48], [8.02, 2.9, 0.95], [1.04, 2.81, 12.58], [7.78, 3.7, 8.28], [1.66, 4.77, 1.66], [9.93, 0.18, 8.18], [1.16, 12.71, 12.68], [12.7, 2.52, 1.93]], "Si": [[5.23, 5.87, 3.26], [11.27, 11.58, 4.1], [8.13, 2.51, 4.32], [8.36, 10.79, 6.71], [5.82, 11.88, 3.12], [2.57, 1.86, 6.28], [2.55, 12.28, 0.23], [6.88, 7.67, 3.29], [9.35, 2.62, 10.85], [11.39, 8.24, 6.99], [8.39, 1.77, 0.05], [11.81, 9.41, 12.35], [1.51, 5.89, 2.64], [6.64, 4.73, 11.19], [8.6, 7.16, 1.57], [6.65, 5.92, 5.06], [11.91, 4.03, 4.6], [2.72, 5.34, 11.7], [0.36, 8.26, 8.65], [10.24, 5.61, 2.28], [3.63, 7.2, 0.04], [1.53, 10.94, 6.3], [3.4, 10.76, 11.5], [5.43, 1.23, 8.07], [3.37, 0.89, 9.11], [6.52, 0.5, 12.22], [5.57, 10.18, 11.95], [3.22, 12.44, 5.79], [10.39, 2.42, 7.26], [1.03, 2.48, 4.55], [6.1, 8.26, 8.09], [8.74, 10.88, 0.71], [7.6, 6.65, 12.2], [11.39, 4.92, 0.23], [0.44, 5.84, 11.73], [6.44, 11.38, 0.95], [10.04, 3.46, 3.28], [8.84, 6.44, 4.63], [9.7, 6.61, 6.84], [10.16, 9.1, 10.33], [2.69, 8.6, 11.16], [9.29, 0.23, 1.49], [6.98, 4.8, 8.86], [5.4, 12.17, 6.61], [1.75, 6.53, 7.93], [1.88, 9.03, 5.03], [10.08, 9.04, 1.34], [0.03, 12.14, 9.48], [3.11, 5.68, 4.31], [6.86, 11.57, 10.6], [7.9, 0.33, 3.44], [9.14, 6.99, 10.51], [3.44, 9.34, 3.29], [2.4, 11.17, 2.25], [5.15, 6.74, 6.66], [11.67, 9.52, 3.08], [3.57, 0.03, 3.51], [2.86, 2.24, 3.05], [12.26, 12.08, 6.11], [5.7, 9.65, 4.11], [5.84, 4.23, 1.76], [11.01, 11.9, 8.06], [12.45, 2.81, 0.49], [10.05, 9.81, 8.05], [10.98, 4.59, 6.69], [3.36, 5.8, 9.46], [5.66, 7.88, 11.9], [0.25, 4.76, 7.86], [6.2, 9.97, 6.45], [2.95, 7.23, 6.04], [9.0, 10.94, 11.13], [3.28, 11.3, 9.28], [4.84, 4.82, 7.96], [2.34, 7.89, 1.83], [8.02, 6.85, 8.49], [0.41, 8.05, 10.97], [9.01, 11.35, 4.53], [0.7, 9.61, 1.57], [12.4, 8.14, 4.81], [1.31, 10.42, 8.53], [12.34, 4.49, 10.06], [10.2, 4.85, 10.89], [4.62, 2.91, 6.67], [4.54, 7.8, 9.84], [12.17, 6.12, 3.6]]}}, "density": {"method": "It's an input.", "g_per_cm3": 1.95}, "pressure": {"method": "The static pressure at that density, in r²SCAN+rVV10 by our DFT code.", "known_error": "It was within 1.5 GPa of VASP's in 19 films. It depends on the quench, and isn't a prediction of a deposited film's stress.", "gpa": 1.7}, "thermal_conductivity": {"method": "Calculated by the harmonic theory of Allen and Feldman, in r²SCAN+rVV10 without spin, by our plane-wave PAW DFT code. That relaxed the cell's atoms again at its volume, to 0.003 eV/Å, and found its force constants by perturbation theory, at 500 eV and the k-point (¼, ¼, ¼). They were interpolated to 4×4×4 wavevectors. The long-ranged forces of the Born charges are left out in this cell, where the filled and empty levels at that k-point, which may be a defect's, lie within 0.5 eV, and the levels there are smeared by 0.05 eV. A mode's diffusivity sums its couplings to the others by the heat flux, and we gave that sum's delta function a Gaussian's standard deviation of 1.1 meV, which is four spacings of the lower half of the modes. The modes have Bose–Einstein statistics, and the structure is frozen at every temperature. Anharmonicity, the long free paths of sound waves, any electrons' heat and a film's interfaces are left out.", "known_error": "It failed its check, and can read far too low. For 17 films of silicon nitride, silicon and carbon at room temperature, it gave a median 0.7 of the measured value, and 0.4 to 1.0 for eight in ten. It told them apart no better than one constant does. Hydrogenated silicon came out at a third of the measured value, and a bulk diamond-like carbon at under a tenth. Three carbon films read 0.8 to 1.5 at room temperature, and 0.4 to 0.9 at 100 K.", "at_300_k_w_per_m_k": 0.488, "along_x_y_and_z_at_300_k_w_per_m_k": [0.567, 0.368, 0.529], "by_temperature_w_per_m_k": {"100 K": 0.311, "150 K": 0.391, "200 K": 0.439, "250 K": 0.469, "300 K": 0.488, "400 K": 0.511, "500 K": 0.522, "600 K": 0.529}}, "notes_on_the_results": {"caution": ["Some or all of this glass's cells have partly unmixed, into domains about as wide as a cell. So the values can depend on the cell's size, and needn't be a uniform glass's."]}, "run_times": ["r²SCAN+rVV10 relaxation, perturbation theory and Allen–Feldman sums in our DFT code (131 atoms): 1,754 s on 16 vCPUs (AMD EPYC)."]}